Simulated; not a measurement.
{"formula": "NbSiO4", "space_group": "I4_1/amd", "property": "lattice thermal conductivity", "of": {"temperature_K": 300}, "method": {"name": "the phonons' Boltzmann equation with three-phonon, four-phonon and isotope scattering but none by spins, and wave-like tunnelling between branches, on forces from r²SCAN", "program": "The DFT code, phono3py 4.13 and FourPhonon 1.3, with our own scripts for the force constants", "known_error": "In our test of r²SCAN near 300 K on 44 crystals that are bonded in three dimensions, it lay typically 13% above single crystals' measured values and 50% above polycrystals', and one in ten was off by a factor of 2. None of those was a metal or a magnet, or held hydrogen."}, "notes": ["The conductivity is a mean over directions, for the perfect lattice as it is at 0 K, whether or not that survives to this temperature.", "The force constants were fitted to the forces in 76 randomly displaced supercells, with Born charges found by perturbation theory with PBEsol+U, on the crystal as relaxed in that, with a U of 3.5 eV on Nb.", "The forces are those of the antiferromagnetic state that was calculated, at 0 K. Heat that the spins carry is left out, and so is their scattering of phonons. That scattering would lower the lattice's part, above all where the spins are disordered. In our test at 300 K, MnF₂, MnO and MnTe, and NiO and Fe₂O₃ with a U, came out at 0.7 to 1.4 times their measured conductivities, but Cr₂O₃ at 3.4 times.", "The strongest bonds set the cubic forces' share, which says little of a loosely held atom.", "The carriers' medians are weighted by the heat that each mode carries, and that of the free path needn't be the product of the other two. These medians follow whichever modes still carry the heat, so more scattering can raise them.", "Branches are counted from the lowest at each wavevector.", "The phonons' mesh has 686 wavevectors, and a listed mode's share of the heat is that of all its equivalent wavevectors together. The modes nearest Γ also stand for the longer waves that the mesh misses, so their shares, and those of the lowest frequencies, depend on the mesh.", "Tunnelling between branches is in the conductivity, and is left out of the shares of the heat and of the medians.", "The crystal is taken as perfectly ordered, and any mixing of its elements on one kind of site, as in a solid solution, would usually lower the conductivity, and greatly if their masses differ widely.", "The heat capacity and the diffusivity too are the vibrations' alone.", "Wavevectors q are in the reciprocal axes of the conventional cell.", "The remaining notes are on the crystal's structure and ground state.", "r²SCAN can choose the wrong magnetic order, or give one to a crystal that really has none."], "caution": "The crystal's structure or ground state is in some doubt; see the notes after the results.", "structure": {"origin_choice": 2, "cell": {"a": 6.612, "c": 5.861}, "sites": [["Nb", "4a", 0, 0.75, 0.125], ["Si", "4b", 0, 0.25, 0.375], ["O", "16h", 0, 0.0702, 0.1876]], "relaxed_in": "r²SCAN", "starting_structure": "a calculated one from the Alexandria database"}, "values": {"conductivity_W_per_m_K": 21, "conductivity_by_axis_W_per_m_K": {"a": 18, "b": 18, "c": 28}, "isotopically_pure_conductivity_W_per_m_K": 21, "conductivity_in_100_nm_grains_W_per_m_K": 13, "conductivity_by_axis_within_one_100_nm_grain_W_per_m_K": {"a": 11, "b": 11, "c": 17}, "frequency_below_which_heat_is_carried_in_100_nm_grains_cm-1": {"50%": 137, "90%": 286}, "percent_of_heat_by_the_lowest_three_branches_in_100_nm_grains": 61, "lattice_thermal_diffusivity_mm2_per_s": 8.3, "isochoric_heat_capacity_MJ_per_m3_K": 2.57, "heat_carriers": {"median_free_path_nm": 58, "median_speed_km_per_s": 4.6, "median_lifetime_ps": 12, "percent_of_heat_capacity_that_carries_half_the_heat": 1.6}, "frequency_below_which_heat_is_carried_cm-1": {"50%": 109, "90%": 252}, "percent_of_heat_by_frequency_cm-1": {"0 to 50": 12, "50 to 100": 31, "100 to 150": 27, "150 to 200": 10, "200 to 250": 9, "250 to 300": 5, "300 to 350": 1, "over 350": 4}, "percent_of_heat_by_branch": {"1": 33, "2": 22, "3": 19, "4": 5, "5": 2, "6": 2, "7 to 36": 18}, "modes_that_carry_the_most_heat": [{"branch": 3, "at": "q = (1/7, 0, 1/7)", "equivalent_wavevectors": 8, "frequency_cm-1": 103, "speed_km_per_s": 9.4, "lifetime_ps": 18, "percent_of_heat": 4.5}, {"branch": 3, "at": "q = (0, 0, 1/7)", "equivalent_wavevectors": 2, "frequency_cm-1": 88, "speed_km_per_s": 10, "lifetime_ps": 31, "percent_of_heat": 3.1}, {"branch": 1, "at": "q = (1/7, 0, 1/7)", "equivalent_wavevectors": 8, "frequency_cm-1": 43, "speed_km_per_s": 4.5, "lifetime_ps": 51, "percent_of_heat": 3.1}, {"branch": 2, "at": "q = (1/7, 0, 0)", "equivalent_wavevectors": 4, "frequency_cm-1": 35, "speed_km_per_s": 4.9, "lifetime_ps": 77, "percent_of_heat": 2.9}, {"branch": 3, "at": "q = (1/7, 1/7, 1/7)", "equivalent_wavevectors": 8, "frequency_cm-1": 112, "speed_km_per_s": 8.8, "lifetime_ps": 14, "percent_of_heat": 2.7}, {"branch": 3, "at": "q = (1/7, 0, 0)", "equivalent_wavevectors": 4, "frequency_cm-1": 65, "speed_km_per_s": 8.7, "lifetime_ps": 18, "percent_of_heat": 2.1}, {"branch": 2, "at": "q = (1/7, 0, 1/7)", "equivalent_wavevectors": 8, "frequency_cm-1": 63, "speed_km_per_s": 5.7, "lifetime_ps": 21, "percent_of_heat": 1.9}, {"branch": 1, "at": "q = (2/7, 1/7, 0)", "equivalent_wavevectors": 8, "frequency_cm-1": 70, "speed_km_per_s": 7.5, "lifetime_ps": 15, "percent_of_heat": 1.8}], "heat_capacity_weighted_anharmonic_linewidth_percent_of_frequency": 1.1, "cubic_forces_at_classical_thermal_displacements_percent_of_harmonic": 12, "four_phonon_percent_of_heat_carrying_phonons_scattering": 5, "tunnelling_percent_of_conductivity": 2}, "ground_state": {"method": "r²SCAN", "program": "dft", "energy_above_hull_meV_per_atom": 101, "magnetic_order": "antiferromagnetic"}, "notes_on_the_results": {"notes": ["The conductivity would be 6% higher without four-phonon scattering, and 1% higher in the relaxation-time approximation.", "Our own correction for the longest sound waves, which phono3py's mesh samples poorly, gives 12% of the conductivity.", "The grains' walls are taken to scatter every phonon. The conductivity in grains includes 0.44 W/(m K) of tunnelling, which was calculated again with the walls' scattering added to the modes' widths. The values by axis within one grain include tunnelling.", "By the fitted force constants, the lowest optical mode at Γ is 133 cm⁻¹, moving the atoms mostly perpendicular to c, with 100% of its kinetic energy on O; and the lowest mode of the waves that double the cell, at the zone-boundary point q = (0, 0, 1), is 119 cm⁻¹, moving the atoms mostly perpendicular to c, with 48% of its kinetic energy on Nb, 33% on O and 18% on Si. A mode can be low because its atoms are heavy, so these shares needn't show which atom is held most loosely.", "A separate calculation of its harmonic spectrum, by frozen waves, found no imaginary mode at its own wavevectors.", "The remaining notes are on the crystal's structure and ground state.", "Without a U, the gap in r²SCAN of a compound with moments on an open d shell can be several times too narrow."]}, "run_times": {"this_property": ["Drawing of randomly displaced supercells: 2 s on 4 vCPUs (Intel Xeon).", "r²SCAN single point, 38 runs (spin-polarised): from 8 s (36 atoms, 18 k-points) to 60 s (60 atoms, 36 k-points) on 16 vCPUs, summing to 13 min.", "r²SCAN single point, 40 runs (spin-polarised): from 15 s (36 atoms, 12 k-points) to 2.2 min (60 atoms, 12 k-points) on 4 vCPUs, summing to 34 min.", "r²SCAN single point, 2 runs (spin-polarised): 3 s (48 atoms, 12 k-points) and 3 s (60 atoms, 9 k-points) on one H100 GPU.", "PBEsol+U single point, 5 runs (12 atoms, spin-polarised): from 3 s (45 k-points, light settings) to 21 s (7×7×7 k-mesh) on 4 vCPUs, summing to 38 s.", "PBEsol+U search for the lowest filling of the orbitals, 2 runs (12 atoms, 3×3×3 k-mesh, spin-polarised, light settings): 7 to 9 s each on 4 vCPUs.", "PBEsol+U relaxation (12 atoms, 4×4×4 k-mesh, spin-polarised, 7 steps): 7 s on 4 vCPUs (AMD EPYC 9R45).", "PBEsol+U single point with band energies, 2 runs (12 atoms, 7×7×7 k-mesh, spin-polarised): 8 s (bands at 6 k-points) and 19 s (bands at 60 k-points) on 4 vCPUs.", "PBEsol+U DFPT permittivity and Born charges with their ground state (12 atoms, 5×5×5 k-mesh, 6×6×6 k-mesh for the field's response in a reduced basis, 800-point k-mesh for the sum of the electric susceptibility, spin-polarised): 3.7 min on 4 vCPUs (Intel Xeon 6975P-C).", "phono3py and FourPhonon, phonon Boltzmann transport with three-phonon scattering and randomly sampled four-phonon processes, after a fit of force constants to given forces (12 atoms, 686 three-phonon q-points): 3.8 min on 16 vCPUs (AMD EPYC).", "Together these used 7.0 vCPU-hours and 6 s of an H100."]}}